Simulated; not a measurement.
{"formula": "Ni5SiS2", "space_group": "I4/mmm", "property": "band gap", "method": {"name": "HSE06, without phonons or spin–orbit coupling", "program": "dft", "known_error": "In our tests HSE06 left no gap in two magnets that are measured to have one of about 1 eV or more."}, "notes": ["The calculation keeps the crystal's symmetry, so it could miss a gap that needs orbitals or charges to order, or atoms to pair."], "caution": "Some of these results are doubtful; see the notes after them.", "structure": {"cell": {"a": 3.501, "c": 17.006}, "sites": [["Ni", "2a", 0, 0, 0], ["Ni", "8g", 0, 0.5, 0.1002], ["Si", "2b", 0, 0, 0.5], ["S", "4e", 0, 0, 0.1779]], "relaxed_in": "r²SCAN+rVV10", "starting_structure": "a guess, made by putting other elements into a known structure and scaling its cell"}, "values": {"band_gap_eV": 0.0, "sizes_of_the_largest_moments_within_atomic_spheres_μB": {"Ni": 0.67}}, "ground_state": {"method": "r²SCAN+rVV10", "program": "dft", "energy_above_hull_meV_per_atom": 7, "band_gap_eV": 0.0, "magnetic_order": "antiferromagnetic", "kind_of_order_is_decided_in_this_method": false}, "notes_on_the_results": {"notes": ["HSE06's run for the gap ends with other moments than the ground state's: the net moment per formula unit goes from 0.00 to 0.39 μB.", "The remaining notes are on the crystal's structure and ground state.", "The magnetic order is undecided, since the lowest states are too close to rank with confidence. DFT often gives a metal weak moments that the real one lacks, so this one's may not be real."]}, "run_times": {"this_property": ["HSE06 single point with band energies, 2 runs (8 atoms, 144 k-points, bands at 4 k-points, spin-polarised): 54 to 58 s each on 16 vCPUs (AMD EPYC).", "PBEsol+U single point, 2 runs (8 atoms, 25 k-points, spin-polarised): 6 s each on 4 vCPUs (AMD EPYC).", "PBEsol+U search for the lowest filling of the orbitals (8 atoms, 25 k-points, spin-polarised, light settings): 44 s on 4 vCPUs (AMD EPYC).", "Together these used 34 vCPU-minutes."]}}